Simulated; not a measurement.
{"formula": "La3MoO7", "space_group": "Pmn2_1", "property": "dielectric response", "method": {"name": "r²SCAN+U (U = 2.7 eV on Mo) finite displacements for the vibrations and the Born charges, by forces and Berry phases, and PBEsol+U (U = 4.38 eV on Mo) perturbation theory for the electronic permittivity, at 0 K, in its magnetic order", "program": "dft", "known_error": "In our tests on magnetic insulators, nearly all with a U, PBEsol's electronic permittivity on its own structures was typically 17% above the measured one (17 crystals, whose mean errors ran from 5 to 40%), and in CrN, where it stood in as it does here, both permittivities were about 35% above those of one measured film, but no tested crystal had a moment on a 4d or 5d metal."}, "notes": ["The indices and the reflectance, at normal incidence, hold well below the gap and above the vibrations, and the polarisability is by Clausius and Mossotti's relation. A single permittivity is a mean over directions, and the single index and the reflectance follow from the mean electronic permittivity. The principal indices are listed lowest first, and the birefringence is their spread.", "Tensors have x along a and y in the plane of a and b, and a Born tensor is that of the atom at its site's listed position, with a row for each direction of the field. An element's sites are numbered in the structure's order.", "The listed frequencies are harmonic, at Γ and transverse, with each degenerate set given once, and a negative one is imaginary. Stability away from Γ wasn't calculated.", "The remaining notes are on the crystal's structure and ground state.", "The gap in r²SCAN+U may be too narrow, but a U on Mo or W can also open a gap in a crystal that is really a metal.", "r²SCAN+U can choose the wrong magnetic order, or give one to a crystal that really has none.", "A U can give moments to a compound with one d electron that really has none, as it does the metal SrVO₃, and VO₂, whose ions really pair.", "With a U, an order of the d orbitals can distort a crystal far more than it really does."], "caution": "Some of these results are doubtful; see the notes after them.", "values": {"static_permittivity": null, "electronic_permittivity": 5.54, "ionic_permittivity": null, "refractive_index": 2.35, "principal_refractive_indices": [2.269, 2.335, 2.452], "birefringence": 0.183, "reflectance_below_the_gap": 0.163, "electronic_polarisability_Å3_per_formula_unit": 23.6, "static_permittivity_tensor": null, "electronic_permittivity_tensor": [[5.45, 0, 0], [0, 6.01, 0], [0, 0, 5.15]], "born_charges_e": [{"site": "La1", "mean": 4.11, "tensor": [[3.79, 0, 0], [0, 4.54, -0.32], [0, -0.12, 3.99]]}, {"site": "La2", "mean": 4.16, "tensor": [[3.7, 0, 0], [0, 4.58, 0.34], [0, 0.1, 4.19]]}, {"site": "La3", "mean": 4.35, "tensor": [[4.9, -0.04, -0.05], [-0.08, 3.97, 0.04], [0.05, -0.13, 4.16]]}, {"site": "La4", "mean": 4.32, "tensor": [[4.95, 0.04, 0.08], [0.06, 3.81, -0.02], [-0.04, 0.06, 4.19]]}, {"site": "Mo1", "mean": 6.81, "tensor": [[6.82, 0, 0], [0, 7.52, 0.78], [0, -0.05, 6.09]]}, {"site": "Mo2", "mean": 6.65, "tensor": [[6.91, 0, 0], [0, 6.14, -1.32], [0, 0.19, 6.91]]}, {"site": "O1", "mean": -2.84, "tensor": [[-1.82, 0, 0], [0, -5.25, 0.24], [0, -0.15, -1.45]]}, {"site": "O2", "mean": -2.99, "tensor": [[-1.88, 0, 0], [0, -5.58, 0.32], [0, 0.05, -1.51]]}, {"site": "O3", "mean": -2.67, "tensor": [[-2.85, 0.12, 0.77], [0.35, -2.06, -0.24], [1.01, -0.2, -3.09]]}, {"site": "O4", "mean": -2.68, "tensor": [[-2.75, 0.14, -0.62], [0.27, -2.31, 0.17], [-0.78, 0.23, -2.99]]}, {"site": "O5", "mean": -2.82, "tensor": [[-3.62, -0.26, -1.71], [-0.28, -2.1, -0.12], [-1.48, -0.19, -2.74]]}, {"site": "O6", "mean": -2.84, "tensor": [[-2.95, 0, -0.12], [0.02, -2.56, -0.21], [-0.21, -0.33, -3.01]]}, {"site": "O7", "mean": -2.83, "tensor": [[-2.91, -0.04, 0], [-0.01, -2.5, 0.23], [0.06, 0.33, -3.09]]}, {"site": "O8", "mean": -2.77, "tensor": [[-3.53, -0.29, 1.63], [-0.44, -2.22, 0.19], [1.57, 0.16, -2.55]]}], "infrared_active_frequencies_cm-1": [-427, 62, 70, 71, 81, 82, 83, 85, 88, 90, 94, 104, 106, 110, 112, 112, 122, 122, 125, 133, 134, 135, 137, 137, 140, 140, 146, 165, 167, 179, 187, 188, 189, 213, 217, 227, 227, 232, 236, 243, 245, 247, 251, 257, 260, 264, 269, 273, 276, 285, 286, 288, 295, 300, 313, 318, 321, 324, 326, 334, 339, 344, 349, 356, 356, 359, 373, 374, 381, 386, 395, 396, 398, 404, 405, 412, 422, 430, 436, 447, 467, 473, 480, 493, 507, 512, 516, 522, 528, 539, 543, 570, 585, 588, 630, 702, 707, 728, 732], "permittivity_that_each_adds": null, "other_optical_frequencies_cm-1": [-433, 26, 75, 79, 84, 89, 118, 131, 144, 152, 171, 183, 199, 236, 245, 253, 271, 295, 297, 308, 322, 337, 338, 352, 369, 387, 423, 458, 500, 653], "highest_polar_longitudinal_frequency_cm-1": 732}, "structure": {"cell": {"a": 11.149, "b": 7.716, "c": 7.625}, "sites": [["La", "2a", 0, 0.2414, 0], ["La", "2a", 0, 0.7419, 0.0624], ["La", "4b", 0.2216, 0.499, 0.73], ["La", "4b", 0.2244, 0.9982, 0.3407], ["Mo", "2a", 0, 0.2534, 0.5319], ["Mo", "2a", 0, 0.7527, 0.5366], ["O", "2a", 0, 0.0043, 0.4631], ["O", "2a", 0, 0.5037, 0.6081], ["O", "4b", 0.12, 0.7139, 0.344], ["O", "4b", 0.1214, 0.2148, 0.7324], ["O", "4b", 0.1259, 0.7906, 0.7065], ["O", "4b", 0.1311, 0.4956, 0.0109], ["O", "4b", 0.1316, 0.9974, 0.0641], ["O", "4b", 0.1336, 0.2922, 0.3842]], "relaxed_in": "r²SCAN+U (U = 2.7 eV on Mo)", "starting_structure": "a calculated one from the Materials Project"}, "ground_state": {"method": "r²SCAN+U", "program": "dft", "energy_above_hull_meV_per_atom": 6, "magnetic_order": "ferromagnetic", "kind_of_order_is_decided_in_this_method": false}, "notes_on_the_results": {"notes": ["Perturbation theory here doesn't take r²SCAN with spin, so the electronic permittivity is PBEsol+U's, on the same structure. HSE06 gave no electronic permittivity. One of its runs stopped before its end. So PBEsol stood in for HSE06, with a U of 4.38 eV on Mo. In our tests PBEsol+U's value was 8 to 34% above HSE06's in seven magnets, and 81% in one with a narrow gap, so it doesn't compare well with another crystal's in HSE06.", "The static permittivity is too unsure to count as a result. A vibration at Γ is imaginary, at 433i cm⁻¹, so in r²SCAN+U the crystal would distort, unless zero-point motion or heat holds it. The ions' response holds only at a minimum. Moving the atoms along the vibration at 433i cm⁻¹ would lower the space group to P2_1. From the electrons and the real vibrations alone, the static permittivity would be 42.0 along a, 24.4 along b and 36.2 along c, with a mean of 34.2.", "The lowest optical vibration's kinetic energy is 92% O, and the highest one's 99% O.", "By site, the lowest vibration's kinetic energy is 45% O3 and 39% O5.", "With so narrow a gap the electronic permittivity can be far off.", "For comparison, the crystal was relaxed again and calculated wholly in PBEsol, with a U of 4.38 eV on Mo. Its volume there is 2.3% smaller. That gives a mean electronic permittivity of 5.59 and no firm static one, with the lowest vibration at 467i cm⁻¹. That relaxation, and any run in PBEsol with phonons or Berry phases, count in this record's times, but not in its values.", "The remaining notes are on the crystal's structure and ground state.", "The crystal's relaxation began in space group Pnma with 44 atoms in the primitive cell, and didn't keep that symmetry.", "The crystal lies 6 meV per atom above another structure of this formula, one from the Materials Project in space group P2_12_12_1.", "The magnetic order is undecided, since the lowest states are too close to rank with confidence.", "The gap depends on the order: in r²SCAN+U and on the same k-points, another state, with opposed spins and no net moment, has a gap that is 0.10 eV wider."]}, "run_times": {"this_property": ["r²SCAN+U finite-difference Γ-point phonons with their ground state (44 atoms, 36 k-points, spin-polarised): 2.6 h on 16 vCPUs (AMD EPYC).", "r²SCAN+U single point with Berry-phase polarisation, 73 runs (44 atoms, 100 k-points, spin-polarised): 6.3 to 14 min each on 32 vCPUs (AMD EPYC), summing to 12 h.", "HSE06 single point (44 atoms, 18 k-points, spin-polarised): 31 min on 16 vCPUs (AMD EPYC).", "HSE06 DFPT permittivity and Born charges with their ground state, unfinished (44 atoms, 18 k-points, spin-polarised): 10 h on 32 vCPUs (AMD EPYC).", "PBEsol+U single point, 2 runs (44 atoms, 18 k-points, spin-polarised): 92 s to 2.6 min each on 4 vCPUs (AMD EPYC).", "PBEsol+U single point (44 atoms, 72 k-points, spin-polarised): 89 s on 16 vCPUs (AMD EPYC).", "PBEsol+U search for the lowest filling of the orbitals (44 atoms, 4 k-points, spin-polarised, light settings): 18 min on 4 vCPUs (AMD EPYC).", "PBEsol+U single point with band energies, 4 runs (44 atoms, 72 k-points, spin-polarised): from 85 s (bands at 4 k-points) to 3.2 min (bands at 54 k-points) on 16 vCPUs (AMD EPYC), summing to 8.8 min.", "PBEsol+U DFPT permittivity and Born charges with their ground state (44 atoms, 36 k-points, 144-point k-mesh for the field's response in a reduced basis, spin-polarised): 15 min on 32 vCPUs (AMD EPYC).", "PBEsol+U relaxation, 2 runs (44 atoms, spin-polarised): 98 s (72 k-points, 2 steps) and 2.0 min (18 k-points, 11 steps) on 16 vCPUs (AMD EPYC).", "PBEsol+U DFPT Γ-point phonons, permittivity and Born charges with their ground state (44 atoms, 36 k-points, 144-point k-mesh for the field's response in a reduced basis, spin-polarised): 2.0 h on 32 vCPUs (AMD EPYC).", "Together these used 825 vCPU-hours."]}}